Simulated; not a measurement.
{"title": "F₂ breaking the C–Si back bond of (*Si)₂CF₂, on Si(100)-(2×1), with one F on each dimer atom (after 1 F₂)", "sort": "cleavage of a back bond", "process": "chemical etching, by neutral molecules or atoms in a vacuum, with no ions, light or solvent", "equation": "(*Si)₂CF₂ + F₂(g) → (*Si)CF₃ + *SiF", "notation": "A star marks an atom that is bound to the rest of the solid, a dot a dangling bond, and (g) one molecule or atom in the gas.", "surface": "Si(100)-(2×1), with one F on each dimer atom. C took the place of the reacting Si atom. The surface had already been through (*Si)₂(*SiF)CF + F₂(g) → (*Si)₂CF₂ + *SiF₂. Each earlier step gave the lowest such product that a search found, whatever its barrier.", "molecules": ["F₂, fluorine"], "series": [{"series": "A molecule breaks one of a surface atom's bonds (the etchant: F₂; the proton's relay: none; the surface: Si(100)-(2×1), with one F on each dimer atom; the site: 1; the bond: to *Si (a back bond); the atom's end groups: F₂; the atom's bonds to the solid: 2; the earlier steps: 1 × F₂)", "what_changes": "the reacting element", "here": "C"}, {"series": "A molecule breaks one of a surface atom's bonds (the etchant: F₂; the proton's relay: none; the surface: Si(100)-(2×1), with one F on each dimer atom; the site: 1; the atom's end groups at first: F; the reacting element: C; the kind of bond: one to the solid; the earlier steps' gas: F₂)", "what_changes": "the number of earlier steps on that atom, and where an atom has unlike bonds the one that breaks", "here": "1, (*Si)₂CF₂, bond to *Si (a back bond)"}, {"series": "A molecule breaks one of a surface atom's bonds (the etchant: X₂; the proton's relay: none; the surface: Si(100)-(2×1), with one X on each dimer atom; the site: 1; the bond: to *Si (a back bond); the atom's end groups: X₂; the atom's bonds to the solid: 2; the earlier steps: 1 × X₂; the reacting element: C)", "what_changes": "the halogen X", "here": "F"}], "method": {"slab": "The slab was cut from the bulk crystal, with 7 atomic layers and an H-capped back. The lowest 2 layers and their H are held. For this record DFT relaxed all but the 32 held atoms of the slab's 82 (Si₅₅CH₁₆F₁₀), in a periodic cell of 10.87 by 10.87 Å at 90° (1.18 nm²) that is 22.5 Å high. The cell's sides and the held atoms' places were set beforehand, with our DFT code, another plane-wave PAW code.", "dft": "Plane-wave PAW DFT in VASP 6.6.1, with a cutoff of 500 eV, a 2×2 mesh of k-points shifted from Γ by 0.5 and 0.5 of a step, Gaussian smearing of 0.01 eV and a dipole correction. Each gas is one molecule in a box, at the same cutoff. The PAW datasets are VASP's C_GW_new, F_GW_new, H_GW and Si, whose projectors are applied in real space on slabs. Structures were converged on r²SCAN+rVV10's own forces, to 0.03 eV/Å unless a doubt says otherwise, by our optimiser, in which a learned potential only chooses the next point. Each energy is then a single point from a fresh start, with its total moment held at a whole number. Where a closed shell on a slab had orbitals that polarise easily, or a narrow gap, a start with opposed moments was tried too, and a triplet if that won, if the gap was narrow or, in r²SCAN+rVV10, if one atom had filled and empty levels close together. A molecule with a small gap was tried at other total moments. Other methods began from r²SCAN+rVV10's moments, and on a slab kept an open shell's total. The lowest state is given, and that search can miss a lower one. The values in HSE06-D3(BJ), rev-vdW-DF2 and RPBE are such single points on r²SCAN+rVV10's structures, and not those methods' own minima or saddles. RPBE has no dispersion term, so can put a state that dispersion binds, as it does a large adsorbed molecule, far too high. Short launches in RPBE start each run, seed its spins, and print the charges of r²SCAN+rVV10's orbitals, which they then hold still. Their energies and forces, of which VASP can warn, aren't used. HSE06's exact exchange is on VASP's coarser grid (PRECFOCK = Fast), which by an estimate puts about 1% of such cases off by 0.02 to 0.05 eV, or over 10% of a small value.", "search": "Paths were searched with the potential PET-MAD (PET-MAD-S 1.6, learned from r²SCAN without spin), with D3(BJ) added. From 2 choices of reacting atoms it relaxed 80 poses with the bonds half made, tried to climb from 16 of them to saddles, and drove the bonds from 26 other starts, and found 0 paths. A path, or another reaction altogether, may exist. Beside those counts, a second search from 36 new starts, with another learned potential, offered DFT no further path. Paths that begin after some other reaction were refused. That was so for 8 of the first search's tries, so another reaction may come first. Products with no other broken bond were also sought from every side of the bond. In a further try DFT led the etchant to the bond along 1 open line, which PET-MAD had helped to choose. On a line, one of the etchant's atoms was held near points 0.2 Å apart while the rest relaxed roughly, and was then let go. Saddles were sought freely from the humps of any line that ended as asked. Of 1 start, none gave the step's new bonds with no other change, and 1 took the etchant to another atom or bond.", "zero_point_terms": "They are harmonic, from the vibrations of 10 atoms at and around the reacting bonds, with all the others held. DFT's are from central differences of 0.03 Å, which soften the turning of an X–H, so that a free H₂'s or HF's reads up to about 200i cm⁻¹. "}, "known_errors": ["Where 17 saddles from the same search were set against experiments, mostly for small molecules on silicon and metals, r²SCAN+rVV10's energy from the gas was off by 0.38 eV on average (70% of their mean size), and too low in 16. Against seven measured activation energies of eliminations from silanes, halodisilanes and germanes in the gas, r²SCAN+rVV10 with zero-point terms was off by 0.18 eV on average (8%), and missed our mark on the changes between like reactions (0.28 eV off, or about 100% of their mean size). On those molecules ωB97M-V (7%) and CCSD(T) (5%) met our marks. The highest step of one atom's removal didn't predict the measured activation energies of eight whole etches of Si and SiO₂, and missed our mark. Three of those, all by halogens or their atoms, had a stage for which no path to a stable product was found, and the other five were off by 0.8 eV on average (about 80%). These checks, and any counts of repeated searches, are from calculations in our DFT code, another code. The quickest 26 of 28 steps that were searched afresh in both codes had the same sort of outcome, though in one a search found only a part of the path. Their r²SCAN+rVV10 barriers and other energies differed by a mean 0.018 eV (under 2%), and by at most 0.05 eV but for two reaction energies (0.13 and 0.28 eV), whose searches probably found different products. The other 2 weren't compared.", "In a random 44 steps with a whole barrier, a harder search from another seed moved that by a mean 0.04 eV (3%), and lowered no highest saddle by over 0.05 eV, but in two it found only a barrier 0.3 or 0.5 eV (5 or 48%) higher. Of eight with a partial or stray path, it lowered one by 1.05 eV (75% of those barriers' mean). Of 11 with no barrier, it gave a saddle in one. ", "Energies are electronic ones, extrapolated to no smearing, with no zero-point, thermal or entropy terms and no spin–orbit coupling. They hold for this slab and coverage, and the slab's size wasn't varied for this case.", "A surface that earlier steps prepared may not be in its lowest form. "], "doubts": ["In this step both of the molecule's halves form new bonds. A step in which one atom is taken and the rest escapes as a radical wasn't searched, and may be easier."], "reacting_bonds": {"mechanism_searched": "The reacting C atom gains F, and the Si atom from which it parts gains F.", "where_the_product's_search_began": "directly", "bonds_to_form": ["C49–F83", "Si41–F84"], "bonds_to_break": ["F83–F84", "C49–Si41"]}, "outcome": "No path for this step was found, so the barrier is unknown. The search ended thus: “The search with the potential found no path.” The product is the lowest that a separate search with the potential found, relaxed by DFT. That was the first search's, and a lower one was then found.", "values": [{"quantity": "barrier", "definition": "No path was found.", "eV": null}, {"quantity": "reaction energy", "definition": "The energy of the surface after the step less that of the reactants apart. It's negative where the step releases energy.", "eV": {"r²SCAN+rVV10": -6.04, "HSE06-D3(BJ)": -5.83, "rev-vdW-DF2": -5.56, "RPBE": -4.81}, "agreement": "The slab's 3 methods with dispersion agree on the sign, and span 0.48 eV, or 8% of r²SCAN+rVV10's value. RPBE, without dispersion, has the same sign as r²SCAN+rVV10.", "zero_point_term_to_add_eV": {"r²SCAN+rVV10": 0.12}}, {"quantity": "reaction energy to the lowest product found", "definition": "The same equation's energy, to the lowest product of a separate search over sites and conformers, which a learned potential proposed and DFT relaxed. No path to that product was calculated. This case's series take this value. Its route or site: directly. In it Si48 is bonded to F84, Si36, Si56 and Si33; C49 is bonded to F83, F73, F81 and Si41; F83 is bonded to C49; F84 is bonded to Si48.", "eV": {"r²SCAN+rVV10": -6.54, "HSE06-D3(BJ)": -6.34, "rev-vdW-DF2": -6.06, "RPBE": -5.41}, "agreement": "The slab's 3 methods with dispersion agree on the sign, and span 0.48 eV, or 7% of r²SCAN+rVV10's value. RPBE, without dispersion, has the same sign as r²SCAN+rVV10."}], "states": {"about": "All of these are r²SCAN+rVV10's, unless a key names another method. An atom's number is its place in the cell, and a bonded neighbour is any atom within about 1.3 times the sum of the covalent radii, which at a saddle can be a mere contact. Energies count from the surface before the step, with any arriving gas far away. A slab's gap and edges are those of the whole thin slab at its k-points, surface states and underside included, so they aren't the material's own. Those points omit Γ, so they can overstate even the slab's gap, and serve only to compare states. Where a molecule has no bound empty level, its LUMO is a state of its box. The dipole is the whole cell's, and is positive where its positive end is on top. Bader's charges are left out where their basins were doubtful, and on a slab with covalent bonds between like atoms, where their signs can mislead. Hirshfeld's are on another scale, and are usually several times smaller. ", "in_order": [{"state": "the surface before the step", "is": "a minimum", "lengths_Å": {"C49–Si41": 2.0}, "bonded_neighbours_Å": {"Si41": "C49 2.00, Si37 2.35, Si34 2.35, Si50 2.41", "C49": "F81 1.38, F73 1.39, Si41 2.00, Si48 2.00"}, "hirshfeld_charges_e": {"Si41": 0.07, "C49": 0.04}, "gap_eV": {"r²SCAN+rVV10": 1.45, "HSE06-D3(BJ)": 1.92}, "band_edges_from_the_vacuum_eV": {"r²SCAN+rVV10": {"highest_filled": -6.8, "lowest_empty": -5.36}, "HSE06-D3(BJ)": {"highest_filled": -7.17, "lowest_empty": -5.25}}, "dipole_e_Å": -1.01}, {"state": "the arriving gas", "is": "a molecule of F₂", "lengths_Å": {"F83–F84": 1.4}, "bonded_neighbours_Å": {"F83": "F84 1.40", "F84": "F83 1.40"}, "hirshfeld_charges_e": {"F83": 0.0, "F84": 0.0}, "homo_lumo_gap_eV": {"r²SCAN+rVV10": 4.66, "HSE06-D3(BJ)": 7.13}}, {"state": "the surface after the step", "is": "a minimum", "energy_eV": -6.04, "lengths_Å": {"C49–F83": 1.37, "Si41–F84": 1.63, "F83–F84": 2.36, "C49–Si41": 3.71}, "bonded_neighbours_Å": {"Si41": "F84 1.63, Si34 2.32, Si50 2.36, Si37 2.38", "C49": "F73 1.33, F81 1.37, F83 1.37, Si48 2.00", "F83": "C49 1.37", "F84": "Si41 1.63"}, "hirshfeld_charges_e": {"Si41": 0.16, "C49": 0.19, "F83": -0.07, "F84": -0.17}, "gap_eV": {"r²SCAN+rVV10": 1.6, "HSE06-D3(BJ)": 2.06}, "band_edges_from_the_vacuum_eV": {"r²SCAN+rVV10": {"highest_filled": -6.82, "lowest_empty": -5.22}, "HSE06-D3(BJ)": {"highest_filled": -7.19, "lowest_empty": -5.13}}, "dipole_e_Å": -1.04}]}, "structures": {"about": "Positions in Å of the reacting groups and the atoms that hold them, with the vacuum along +z. The minima and saddles are r²SCAN+rVV10's. The slab is periodic in its plane, so two bonded atoms may be printed a cell apart.", "the surface before the step": "Si34 2.70 8.17 12.42; Si37 5.40 5.38 12.28; Si41 4.00 6.65 13.67; Si48 1.51 4.16 13.67; C49 2.71 5.45 14.61; Si50 5.83 7.58 14.93; F73 1.87 6.28 15.35; F81 3.43 4.72 15.54", "the surface after the step": "Si34 2.75 8.30 12.26; Si37 5.34 5.41 12.35; Si41 4.08 6.98 13.62; Si48 1.34 3.87 13.85; C49 2.41 4.25 15.49; Si50 5.91 7.66 14.94; F73 1.89 5.16 16.31; F81 2.48 3.09 16.22; F83 3.73 4.56 15.27; F84 2.75 6.54 14.45"}, "run_times": ["r²SCAN+rVV10 relaxation in VASP, with the learned potential PET-MAD choosing the steps, 2 runs (80 atoms): 794 to 811 s each on 16 vCPUs (AMD EPYC).", "r²SCAN+rVV10 single point in VASP, after a rough start in RPBE, 15 runs (80 to 84 atoms): 223 to 482 s each on 32 vCPUs (AMD EPYC, Intel Xeon).", "search for the lowest product with the learned potential PET-MAD and D3(BJ), 2 runs (82 to 84 atoms): 147 to 157 s each on 16 vCPUs (AMD EPYC, Intel Xeon).", "r²SCAN+rVV10 relaxation of a molecule in VASP, with the learned potential PET-MAD choosing the steps (2 atoms): 123 s on 8 vCPUs (AMD EPYC).", "r²SCAN+rVV10 single point of a molecule in VASP, after a rough start in RPBE (2 atoms): 95 s on 8 vCPUs (AMD EPYC).", "r²SCAN+rVV10 relaxation in VASP, with the learned potential PET-MAD choosing the steps, 8 runs (82 to 84 atoms): 246 to 714 s each on 32 vCPUs (AMD EPYC, Intel Xeon).", "relaxations with the learned potential PET-MAD and D3(BJ) (82 atoms): 201 s on 8 vCPUs (AMD EPYC).", "search for the step's paths with the learned potential PET-MAD and D3(BJ), 2 runs (84 atoms): 660 to 4,990 s each on 16 vCPUs (AMD EPYC, Intel Xeon).", "starts for a second search with the learned potential PET-MAD and D3(BJ), 2 runs (84 atoms): 323 to 443 s each on 8 vCPUs (AMD EPYC).", "searches for saddles and their ends with a learned potential, and not DFT, 2 runs (84 atoms): 74 to 155 s each on one shared H100.", "rev-vdW-DF2 single point of a molecule in VASP, after a rough start in RPBE (2 atoms): 82 s on 8 vCPUs (AMD EPYC).", "RPBE single point of a molecule in VASP, after a rough start in RPBE (2 atoms): 48 s on 8 vCPUs (AMD EPYC).", "HSE06-D3(BJ) single point of a molecule in VASP, after a rough start in RPBE (2 atoms): 30 s on 8 vCPUs (AMD EPYC).", "rev-vdW-DF2 single point in VASP, after a rough start in RPBE, 9 runs (82 to 84 atoms): 137 to 372 s each on 16 vCPUs (AMD EPYC, Intel Xeon).", "RPBE single point in VASP, after a rough start in RPBE, 9 runs (82 to 84 atoms): 140 to 345 s each on 16 vCPUs (AMD EPYC, Intel Xeon).", "HSE06-D3(BJ) single point in VASP, after a rough start in RPBE, 9 runs (82 to 84 atoms): 511 to 1,007 s each on 32 vCPUs (AMD EPYC, Intel Xeon).", "r²SCAN+rVV10 force constants by finite differences in VASP, 9 runs (82 to 84 atoms): 2,768 to 7,054 s each on 32 vCPUs (AMD EPYC, Intel Xeon).", "r²SCAN+rVV10 force constants by finite differences in VASP (2 atoms): 323 s on 8 vCPUs (AMD EPYC).", "r²SCAN+rVV10 search for saddles and their ends in VASP, with the learned potential PET-MAD choosing the steps, 2 runs (84 atoms): 7,476 to 8,122 s each on 32 vCPUs (AMD EPYC, Intel Xeon).", "search for open lines to the bond with the learned potential PET-MAD and D3(BJ) (84 atoms): 422 s on 16 vCPUs (Intel Xeon).", "r²SCAN+rVV10 search for a direct attack in VASP, with the learned potential PET-MAD choosing the steps (84 atoms): 4,151 s on 32 vCPUs (Intel Xeon).", "search for an intact product with the learned potential PET-MAD and D3(BJ) (84 atoms): 243 s on 16 vCPUs (Intel Xeon)."]}